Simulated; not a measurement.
{"formula": "Er5Tl3", "space_group": "I4/mcm", "property": "electric field gradients and quadrupole couplings", "method": {"name": "r²SCAN", "program": "our DFT code", "known_error": "In our tests on 74 crystals, 83 quadrupole couplings of various elements lay typically 10% from the measured ones, and within 25% four times in five, though small ones can be far off."}, "notes": ["The gradients are for atoms at rest. Vzz is the tensor's principal value of largest size. A site's number counts its element's sites in the structure's order.", "Spin–orbit coupling is left out, which can move the gradients at and beside Tl. In our tests it moved some heavy elements' by next to nothing, and Bi's in Bi₂Se₃ by over half.", "We haven't compared a gradient at Tl1 and Tl2 with measurement, so the known error doesn't cover it.", "In our tests on five metals of lanthanides with 4f in the core, each relaxed in both codes, our DFT code's and VASP's gradients at atoms other than the lanthanide and Pt differed by up to a quarter, and small ones and their asymmetries by more.", "The remaining notes are on the crystal's structure and ground state.", "Er is calculated as trivalent, with its 4f electrons held in the core, so their moment and levels are left out. Its PAW file is pslibrary's, regenerated with an added f projector that was set by agreement with VASP.", "The ground state's values with spin–orbit coupling are our DFT code's without it, plus the changes that VASP finds in r²SCAN, since our DFT code can't add it with our PAW files that hold 4f electrons in the core."], "structure": {"cell": {"a": 7.928, "c": 14.146}, "sites": [["Er", "4c", 0, 0, 0], ["Er", "16l", 0.1604, 0.6604, 0.1512], ["Tl", "4a", 0, 0, 0.25], ["Tl", "8h", 0.3646, 0.8646, 0]], "relaxed_in": "r²SCAN", "starting_structure": "a calculated one from the Materials Project"}, "values": {"sites": {"Er1": {"Vzz_1e21_V_per_m2": null}, "Er2": {"Vzz_1e21_V_per_m2": null}, "Tl1": {"Vzz_1e21_V_per_m2": 4.75, "asymmetry": 0.0, "Vzz_axis": "along c (towards a neighbouring Er)"}, "Tl2": {"Vzz_1e21_V_per_m2": 28.4, "asymmetry": 0.64, "Vzz_axis": "at right angles to c (towards a neighbouring Tl)"}}}, "ground_state": {"method": "r²SCAN", "program": "our DFT code", "energy_above_hull_meV_per_atom": 27, "magnetic_order_without_4f_moments": "none"}, "notes_on_the_results": {"notes": ["In 10²¹ V/m², Vzz comes out as +18.5 (asymmetry 0.00) at Er1 and +2.48 (asymmetry 0.17) at Er2. That isn't given as a value, since the 4f electrons are frozen as a round shell, which leaves out their own gradient.", "By Löwdin's projections, Tl1's p orbital along the axis of Vzz holds 0.96 electrons, and the two across it 0.98 each on average; Tl2's p orbital along the axis of Vzz holds 0.74 electrons, and the two across it 0.98 each on average. These counts move charge from anions to cations, so they compare only between sites with like neighbours, and to about 0.03 electron. In our tests such counts followed large changes of a gradient, but not always those of about 10%.", "The remaining notes are on the crystal's structure and ground state.", "Another structure of this formula, one from the Materials Project in space group P6_3/mcm, lies 19 meV per atom below the crystal."]}, "run_times": {"this_property": ["Our DFT code, r²SCAN single point with electric field gradients (16 atoms, 432 k-points): 13 s on 16 vCPUs (AMD EPYC).", "Our DFT code, r²SCAN single point with electric field gradients (16 atoms, 200 k-points): 20 s on 4 vCPUs (AMD EPYC).", "Our DFT code, r²SCAN single point (16 atoms, 200 k-points): 32 s on 4 vCPUs (AMD EPYC).", "Together these used 6.9 vCPU-minutes."]}}